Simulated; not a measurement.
{"formula": "CaBiNiO(PO4)2", "space_group": "Pnma", "property": "Bader charges", "method": {"name": "r²SCAN+U (U = 2.4 eV on Ni), with Bader's analysis of the density", "program": "our DFT code", "known_error": "In our tests on over 100 crystals, our DFT code's and VASP's mean charges of an element differed by 0.01 e in the median, and by about 0.3 e at most, in perchlorates, where our DFT code's match a calculation with all the electrons."}, "notes": ["Sites are numbered by element in the order of the structure's list, and are given only where an element's atoms differ by 0.05 e or more.", "A Bader charge is not an oxidation state: in a salt it's usually smaller, and in an alloy it also counts how the atoms share the space.", "Our own script averages the atoms' charges, and gives any maximum of the density on a bond between two like atoms of a non-metal or metalloid to those atoms.", "Electrons between the atoms, as in an electride, count as an atom's unless the density has a maximum there.", "The values leave out spin–orbit coupling.", "The remaining notes are on the crystal's structure and ground state.", "r²SCAN+U can choose the wrong magnetic order, or give one to a crystal that really has none."], "caution": "The crystal's structure or ground state is in some doubt; see the notes after the results.", "values": {"mean_charges_e": {"Ca": 1.69, "Bi": 2.26, "Ni": 1.42, "P": 3.86, "O": -1.45}, "charges_of_unlike_sites_e": {"O1": -1.16, "O2": -1.45, "O3": -1.51, "O4": -1.53, "O5": -1.46, "O6": -1.53, "O7": -1.46}, "mean_basin_volumes_Å3": {"Ca": 12.6, "Bi": 17.1, "Ni": 9.6, "P": 2.8, "O": 15.0}}, "structure": {"cell": {"a": 14.661, "b": 6.727, "c": 7.299}, "sites": [["Ca", "4c", 0.2038, 0.25, 0.0995], ["Bi", "4c", 0.1167, 0.25, 0.6346], ["Ni", "4a", 0, 0, 0], ["P", "4c", 0.3179, 0.25, 0.6169], ["P", "4c", 0.4187, 0.25, 0.1404], ["O", "4c", 0.0648, 0.25, 0.8965], ["O", "4c", 0.248, 0.25, 0.452], ["O", "4c", 0.2545, 0.25, 0.7883], ["O", "4c", 0.4812, 0.25, 0.3073], ["O", "4c", 0.4716, 0.25, 0.9602], ["O", "8d", 0.1255, 0.5589, 0.1127], ["O", "8d", 0.149, 0.5734, 0.6415]], "relaxed_in": "r²SCAN+U (U = 2.4 eV on Ni)", "starting_structure": "a calculated one from the Materials Project"}, "ground_state": {"method": "r²SCAN+U", "program": "our DFT code", "energy_above_hull_meV_per_atom": 92, "magnetic_order": "antiferromagnetic"}, "notes_on_the_results": {"notes": ["The remaining notes are on the crystal's structure and ground state.", "In its magnetic order, a distortion shifts atoms by up to 0.02 Å, which is averaged out in the structure that is given.", "The crystal comes out as a metal with its U, which suits insulators: a U favours moments, and an order of charges or orbitals that would open a gap can be missed.", "The ground state leaves out spin–orbit coupling, which would change its few states at the Fermi level."]}, "run_times": {"this_property": ["Our DFT code, r²SCAN+U single point with Bader charges (112 atoms, 72 k-points, spin-polarised): 24 min on 32 vCPUs (Intel Xeon)."]}}